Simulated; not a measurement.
{"formula": "Tl2MgTe2", "space_group": "Ibam", "property": "refractive index and optical absorption", "method": {"name": "r²SCAN with spin–orbit coupling, by independent particles, with the shift that would give HSE06's gap without the coupling, and without excitons, local fields or phonons", "program": "dft", "known_error": "In our tests it missed 15 measured gaps of compounds of Tl, Pb or Bi by 0.4 eV on average, mostly too low, and eight refractive indices were 4% too high."}, "notes": ["Each transition is smeared by 0.1 eV, which limits how well an onset is placed.", "The remaining notes are on the crystal's structure and ground state.", "The gap in r²SCAN+rVV10 is typically 20 to 30% too narrow, by our tests.", "With spin–orbit coupling a gap in r²SCAN+rVV10 is usually too narrow, so it needn't be nearer the real one than the gap without."], "caution": "Some of these results are doubtful; see the notes after them.", "structure": {"cell": {"a": 7.181, "b": 13.88, "c": 6.901}, "sites": [["Tl", "8j", 0.1719, 0.3565, 0], ["Mg", "4a", 0, 0, 0.25], ["Te", "8j", 0.2117, 0.1156, 0]], "relaxed_in": "r²SCAN+rVV10", "starting_structure": "a calculated one from the Alexandria database"}, "values": {"refractive_index_at_long_wavelengths": 3.23, "electronic_permittivity": 10.4, "refractive_index_at_589_nm": 4.13, "refractive_index_at_589_nm_by_polarisation": {"along a": 4.15, "along b": 4.32, "along c": 3.93}, "birefringence_at_long_wavelengths": 0.264, "birefringence_at_589_nm": 0.384, "abbe_number": null, "onset_of_direct_absorption_at_1_per_μm_eV": 1.51, "onset_above_band_gap_eV": 0.06, "onset_of_direct_absorption_at_10_per_μm_eV": 1.88, "direct_absorption_at_589_nm_per_μm": 14, "efficiency_of_an_ideal_solar_cell_0.5_μm_thick_by_direct_absorption_percent": 29.6}, "ground_state": {"method": "r²SCAN+rVV10", "program": "dft", "energy_above_hull_meV_per_atom": 49, "magnetic_order": "none"}, "notes_on_the_results": {"notes": ["Every transition is moved up by 0.17 eV, which without the coupling would make the least direct gap 1.81 eV, as in HSE06. The coupling narrows r²SCAN's least direct gap by 0.30 eV, to 1.33 eV, which the shift makes 1.51 eV. It narrows r²SCAN's band gap by 0.30 eV, and the same change turns the 1.74 eV in HSE06 into 1.44 eV.", "Some polarisation reaches 1 per μm at 1.51 eV, and at 1.60 eV all of them do, a spread of 0.09 eV. By axis, it is first reached at 1.53 eV along a, 1.51 eV along b and 1.60 eV along c.", "Up to 9 eV, the mean ε₂, smoothed by 0.1 eV, has a peak of 17 at 3.1 eV.", "Light of 589 nm lies above the direct gap, so the index there is the real part of a complex one, which we haven't tested and which can change fast with the wavelength. The mean index rises by 0.0997 from 656 to 486 nm, for an Abbe number of 31.5, which doesn't count, since the crystal absorbs at or near those wavelengths.", "Sunlight (AM1.5G) offers 31.1 mA/cm² above the band gap of 1.44 eV, of which a film 500 nm thick on a mirror, with no reflection at its front, absorbs 28.1 by direct transitions. With only the radiative loss of a perfect absorber with that gap, a film's efficiency would be 29.6%.", "Without the coupling, by the same functional and shift, absorption would reach 1 per μm at 1.82 eV, which is 0.08 eV above its band gap of 1.74 eV; the spread between polarisations would be 0.26 eV; at 589 nm the absorption would be 7.3 per μm and the index 3.89; a film's efficiency would be 24.8%."]}, "run_times": {"this_property": ["r²SCAN single point, 2 runs (10 atoms): 11 s (32 k-points) and 17 s (128 k-points) on 4 vCPUs (Intel Xeon).", "r²SCAN single point with band energies, 3 runs (10 atoms, 32 k-points): from 18 s (bands at 26 k-points) to 24 s (bands at 58 k-points) on 4 vCPUs (Intel Xeon), summing to 66 s.", "r²SCAN single point with band energies (10 atoms, 32 k-points, bands at 75 k-points): 5 s on 16 vCPUs (AMD EPYC).", "HSE06 single point with band energies (10 atoms, 32 k-points, bands at 8 k-points): 15 s on 16 vCPUs (AMD EPYC).", "r²SCAN+SOC single point with band energies (10 atoms, 32 k-points, with a search for the band edges over many further k-points): 19 s on 16 vCPUs (Intel Xeon).", "r²SCAN+SOC single point with independent-particle optics (10 atoms, 75 k-points, 2,025-point k-mesh for the optics, 256 bands): 5.3 min on 16 vCPUs (AMD EPYC).", "r²SCAN single point with independent-particle optics (10 atoms, 75 k-points, 2,025-point k-mesh for the optics, 128 bands): 82 s on 16 vCPUs (Intel Xeon).", "r²SCAN single point with independent-particle optics (10 atoms, 48 k-points, 128 bands, k·p interpolation between the k-points): 93 s on 4 vCPUs (Intel Xeon).", "Together these used 2.2 vCPU-hours."]}}